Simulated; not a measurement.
{"formula": "La3Mg4Cu4", "space_group": "Immm", "property": "orbital make-up of the electronic states", "method": {"name": "r²SCAN, with Löwdin's projections of the states", "program": "our DFT code", "known_error": "In our tests on 61 crystals, our DFT code and VASP agreed within 0.05 eV on a centre and 1 point on a share nine times in ten, but another choice of orbitals often changes a share by 10 to 60% of itself, and typically moves a centre by 0.1 eV, or by 0.3 for an early metal's d and 0.7 for a metal's p."}, "notes": ["Our DFT code projects the states on free atoms' orbitals, made orthogonal by Löwdin's method, and our own script averages over energy, so counts and shares are approximate.", "A shell's centre is the mean energy of the middle 80% of its filled states, over all its element's atoms, and its marks are the means around their 10% and 90% points. Its count includes its share of the bonds, so a formally empty shell has one too.", "Energies are from the Fermi level, and states are counted down to −12 eV, or −17 for La 5d. A shell may have gaps between its marks, so its centre is a mean and needn't be a level. Weight in a distant band can pull a mark far out, and the centre too.", "Densities of states are of both spins, and are converged to about 5%, except beside narrow peaks and in dips. Those at the Fermi level are averaged over about 0.1 eV, so beside a steep edge they take in its tail.", "The d shell of La is wide enough to take in part of the neighbours' states, so its weight in the filled states and at the Fermi level can be too high.", "The f shell of La is empty in the free atom, so its count is mixed in from other states, and its weight in the filled states and at the Fermi level depends much on the projection."], "caution": "Some of these results are doubtful; see the notes after them.", "structure": {"cell": {"a": 3.997, "b": 8.239, "c": 15.105}, "sites": [["La", "2a", 0, 0, 0], ["La", "4j", 0.5, 0, 0.3878], ["Mg", "8l", 0, 0.3123, 0.3234], ["Cu", "4h", 0, 0.2042, 0.5], ["Cu", "4i", 0, 0, 0.2351]], "relaxed_in": "r²SCAN", "starting_structure": "a calculated one from the Alexandria database"}, "values": {"filled_shells": {"La 5d": {"electrons_per_atom": 2.7, "centre_eV": -1.8, "lower_mark_eV": -4.0, "upper_mark_eV": -0.2}, "La 4f": {"electrons_per_atom": 0.2, "centre_eV": -1.35, "lower_mark_eV": -3.3, "upper_mark_eV": -0.1}, "Cu 3d": {"electrons_per_atom": 9.7, "centre_eV": -3.17, "lower_mark_eV": -3.5, "upper_mark_eV": -2.9}}, "states_at_the_fermi_level_per_eV_per_atom": 0.73, "mean_states_per_eV_per_atom_in_ranges_from_the_fermi_level": {"−1.5 to 0 eV": 0.53, "−0.3 to 0 eV": 0.73, "0 to 0.3 eV": 0.74, "0 to 1.5 eV": 0.75}, "shares_at_the_fermi_level_percent": {"La 5d": 51, "La 4f": 5, "Cu 3d": 4, "the rest": 40}, "states_at_the_fermi_level_per_eV_per_atom_of_its_element": {"La 5d": 1.36, "La 4f": 0.14, "Cu 3d": 0.076}}, "ground_state": {"method": "r²SCAN", "program": "our DFT code", "energy_above_hull_meV_per_atom": 50, "magnetic_order": "none"}, "notes_on_the_results": {"notes": ["Within 1.5 eV of the Fermi level the density of states, per eV and atom and averaged over about 0.1 eV, is highest (0.90) at the upper end of that range. Within 1.5 eV of the Fermi level it is lowest (0.31) at the lower end of that range.", "The rest of the states lies in shells that aren't named, such as most elements' outer s, or in no orbital, as between the atoms. At the Fermi level it is so large that the named shells are a poor description. Most metals' empty p shells aren't projected on, so their neighbours' counts and shares take in part of that weight."]}, "run_times": {"this_property": ["Our DFT code, r²SCAN single point with density of states (11 atoms, 9×9×9 k-mesh, 17×17×17 k-mesh for the density of states): 1.7 min on 16 vCPUs (AMD EPYC)."]}}